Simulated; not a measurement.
{"formula": "Zn2P2Se6", "space_group": "C2/m", "property": "electronic permittivity and Born charges", "method": {"name": "HSE06 perturbation theory, with the ions held, on the structure from r²SCAN+rVV10", "program": "dft", "known_error": "In our tests of HSE06 on 19 crystals without moments, the electronic permittivity was typically 2% from the measured one, and at worst 35% too low."}, "notes": ["The indices and the reflectance, at normal incidence, hold well below the gap and above the vibrations, and the polarisability is by Clausius and Mossotti's relation. A single permittivity is a mean over directions, and the single index and the reflectance follow from the mean electronic permittivity. The principal indices are listed lowest first, and the birefringence is their spread.", "Tensors have x along a and y in the plane of a and b, and a Born tensor is that of the atom at its site's listed position, with a row for each direction of the field. An element's sites are numbered in the structure's order.", "The structure's stability wasn't tested in HSE06.", "The remaining notes are on the crystal's structure and ground state.", "The gap in r²SCAN+rVV10 is typically 20 to 30% too narrow, by our tests."], "structure": {"cell": {"a": 6.274, "b": 10.868, "c": 7.045, "beta": 106.91}, "sites": [["Zn", "4g", 0, 0.1673, 0], ["P", "4i", 0.4461, 0, 0.8353], ["Se", "4i", 0.2428, 0, 0.2477], ["Se", "8j", 0.25, 0.3311, 0.2487]], "relaxed_in": "r²SCAN+rVV10", "starting_structure": "a calculated one, made by putting other elements into a structure from the Materials Project or the Crystallography Open Database and relaxing it with the learned potential PET-OMat"}, "values": {"electronic_permittivity": 7.09, "refractive_index": 2.66, "principal_refractive_indices": [2.2, 2.866, 2.866], "birefringence": 0.667, "reflectance_below_the_gap": 0.206, "electronic_polarisability_Å3_per_formula_unit": 36.8, "electronic_permittivity_tensor": [[8.21, 0, -0.02], [0, 8.21, 0], [-0.02, 0, 4.84]], "born_charges_e": [{"site": "Zn", "mean": 2.58, "tensor": [[3.14, 0, -0.01], [0, 3.15, 0], [0.01, 0, 1.44]]}, {"site": "P", "mean": 1.8, "tensor": [[2.43, 0, -0.03], [0, 2.44, 0], [-0.02, 0, 0.52]]}, {"site": "Se1", "mean": -1.47, "tensor": [[-2.1, 0, -0.26], [0, -1.6, 0], [-0.03, 0, -0.7]]}, {"site": "Se2", "mean": -1.45, "tensor": [[-1.74, 0.24, 0.15], [0.23, -1.99, -0.24], [0.02, -0.03, -0.63]]}]}, "ground_state": {"method": "r²SCAN+rVV10", "program": "dft", "energy_above_hull_meV_per_atom": 0, "magnetic_order": "none"}, "notes_on_the_results": {"notes": ["Light that passes straight through the layers has indices of 2.866 and 2.866, which differ by 0.000."]}, "run_times": {"this_property": ["HSE06 single point (10 atoms, 3×3×3 k-mesh): 21 s on 16 vCPUs (Intel Xeon).", "HSE06 DFPT permittivity and Born charges with their ground state (10 atoms, 3×3×3 k-mesh, further k-points of its own for the field's response): 23 min on 16 vCPUs (Intel Xeon).", "Together these used 6.1 vCPU-hours."]}}